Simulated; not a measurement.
{"formula": "BiCdO2Cl", "space_group": "P2_1/m", "property": "relaxed structure and ground state", "method": {"name": "LAK", "program": "VASP 6.6.1", "in_general": "The crystal is relaxed with density functional theory in VASP, a plane-wave PAW code, using LAK, a meta-GGA functional, with spin. DFT starts from a learned potential's guess (PET-MAD or PET-OMat) where that lies near the starting structure, and from the starting structure too where the guess goes far. A few collinear magnetic orders are tried wherever a moment survives, and the relaxation keeps the starting symmetry unless such an order lowers it. All this is at 0 K, for perfectly ordered crystals, without zero-point energy, spin–orbit coupling, a Hubbard U or long-range dispersion forces. VASP gives the energies, forces and stresses, and our own optimiser moves the atoms and the cell, with the stress corrected for the finite cutoff.", "caveats": ["Spin–orbit coupling, which is left out, may narrow this gap. In our tests on 266 insulators with bismuth, pooled over methods from PBE and r²SCAN to hybrids and G₀W₀, it took 0.45 eV off the gap in the median, and up to 1.7."]}, "values": {"volume_Å3_per_atom": 19.88, "density_g_per_cm3": 6.5, "formation_energy_eV_per_atom": -1.473, "band_gap_eV": 3.42, "least_direct_gap_eV": 3.52, "magnetic_order": "none"}, "structure": {"cell": {"a": 6.259, "b": 4.199, "c": 7.698, "beta": 100.73}, "sites": [["Bi", "2e", 0.1859, 0.25, 0.4025], ["Cd", "2e", 0.1598, 0.25, 0.9058], ["O", "2e", 0.9593, 0.25, 0.5943], ["O", "2e", 0.9895, 0.25, 0.1451], ["Cl", "2e", 0.5332, 0.25, 0.8106]], "relaxed_in": "LAK", "starting_structure": "a measured one from the Crystallography Open Database", "before_relaxation": {"space_group": "P2_1/m", "cell": {"a": 6.059, "b": 4.14, "c": 7.588, "beta": 101.53}, "sites": [["Bi", "2e", 0.1899, 0.25, 0.4046], ["Cd", "2e", 0.1637, 0.25, 0.9092], ["O", "2e", 0.945, 0.25, 0.6], ["O", "2e", 0.987, 0.25, 0.136], ["Cl", "2e", 0.536, 0.25, 0.8182]]}}, "measured": ["Measured at 293 K: a = 6.059 Å, b = 4.140 Å, c = 7.588 Å and β = 101.53° (Kirik et al., Acta Crystallographica C, 2001; COD 2012362). The relaxed volume is 6.6% larger. In the measured cell, the relaxed fractional coordinates put every atom within 0.11 Å of its measured place."], "notes_on_the_results": {"notes": ["Relaxed BiCdO₂Cl: space group P2_1/m, 10 atoms in the primitive cell, 19.88 Å³ per atom, 6.50 g/cm³", "Neighbours: Bi has 4 O (1 at 2.13, 1 at 2.23 and 2 at 2.29 Å) and 2 Cl at 3.36 Å [1 more Cl at 3.47 Å]. Cd has 4 O (1 at 2.29, 2 at 2.30 and 1 at 2.49 Å) and 1 Cl at 2.58 Å [distorted CdO₄Cl square pyramid]. O1 has 3 Bi (1 at 2.23 and 2 at 2.29 Å) and 1 Cd at 2.49 Å. O2 has 1 Bi at 2.13 Å and 3 Cd (1 at 2.29 and 2 at 2.30 Å). Cl has 1 Cd at 2.58 Å and 2 Bi at 3.36 Å. The shortest Cd–Cd distance is 3.40 Å, Bi–Cd 3.58 Å and Bi–Bi 3.66 Å.", "The strongest bonds, judged by their lengths, form layers, and the shortest contact between those is Bi–Cl at 3.36 Å. The longer bonds between the layers would make it count as three-dimensional if all were about 0.1 Å shorter, so calling it layered says little about how firmly the layers hold.", "Formation energy: −1.473 eV per atom, from rhombohedral Bi (space group R-3m), hcp Cd (space group P6_3/mmc), O₂ molecules and Cl₂ molecules.", "Magnetism: no moments survive from a start with parallel spins.", "Band gap (LAK): 3.42 eV, indirect, from a point near k = (0.28, 0, 0.25) to the zone-boundary point k = (0, 0, 0.5). The least direct gap is 3.52 eV, at the zone-boundary point k = (0, 0, 0.5). Spin–orbit coupling, which is left out, may narrow this gap. In our tests on 266 insulators with bismuth, pooled over methods from PBE and r²SCAN to hybrids and G₀W₀, it took 0.45 eV off the gap in the median, and up to 1.7. Here k is in the reciprocal axes of the conventional cell."]}, "run_times": {"this_calculation": ["VASP, LAK single point (10 atoms, 32 k-points, spin-polarised, light settings): 2.4 min on 4 vCPUs (Intel Xeon).", "The learned potential PET-OMat, finite-difference Hessian to precondition DFT's relaxation, 2 runs (10 atoms): 12 to 14 s each on 4 vCPUs (Intel Xeon).", "VASP, LAK relaxation, 2 runs (10 atoms): 3.4 min (100 k-points, 3 steps) and 5.0 min (32 k-points, 6 steps) on 16 vCPUs (Intel Xeon).", "VASP, LAK single point with band energies (10 atoms, 48 k-points, bands at 178 k-points): 4.5 min on 16 vCPUs (Intel Xeon).", "Together these used 3.6 vCPU-hours."]}}